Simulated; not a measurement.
{"formula": "CsCu2Cl3", "space_group": "Cmcm", "property": "refractive index and optical absorption", "method": {"name": "r²SCAN+rVV10 by independent particles, moved to HSE06's gap, without excitons, local fields, phonons or spin–orbit coupling", "program": "dft", "known_error": "In our tests on 54 crystals with direct gaps over 1.2 eV, it missed the refractive index measured below the gap by 3% on average, while Abbe numbers were about a quarter too high, and absorption near the edge was often only half the measured."}, "notes": ["The onsets share the error of HSE06's gap. In our tests on 80 compounds of Cu or Ag, HSE06 missed the measured gap by 0.35 eV on average, and was usually too narrow.", "The remaining notes are on the crystal's structure and ground state.", "A real form can lie above another if it is made at high pressure or temperature. DFT can also misrank two forms, as r²SCAN puts rutile above anatase, and hcp Co above bcc.", "r²SCAN binds monovalent Cu in halides too weakly against divalent Cu and the metal, by 0.3 to 0.5 eV for each Cu atom in our tests against measurement. So it makes the real CuCl, CuBr and CuI unstable, and halides with less Cu too stable.", "r²SCAN+rVV10 puts Cu's and Ag's filled d levels too high, so such a compound's gap is typically 1 to 2 eV too narrow, and can close."], "caution": "The crystal's structure or ground state is in some doubt; see the notes after the results.", "structure": {"cell": {"a": 9.677, "b": 11.539, "c": 5.308}, "sites": [["Cs", "4c", 0, 0.1798, 0.25], ["Cu", "8e", 0.3352, 0, 0], ["Cl", "4c", 0, 0.6112, 0.25], ["Cl", "8g", 0.2177, 0.8745, 0.25]], "relaxed_in": "r²SCAN+rVV10", "starting_structure": "a measured one from the Crystallography Open Database"}, "values": {"refractive_index_at_long_wavelengths": 1.81, "electronic_permittivity": 3.28, "refractive_index_at_589_nm": 1.84, "refractive_index_at_589_nm_by_polarisation": {"along a": 1.84, "along b": 1.82, "along c": 1.87}, "birefringence_at_long_wavelengths": 0.043, "birefringence_at_589_nm": 0.047, "abbe_number": 35, "onset_of_direct_absorption_at_1_per_μm_eV": 3.95, "onset_above_band_gap_eV": 0.25, "onset_of_direct_absorption_at_10_per_μm_eV": 5.61, "direct_absorption_at_589_nm_per_μm": 0, "efficiency_of_an_ideal_solar_cell_0.5_μm_thick_by_direct_absorption_percent": 0.2}, "measured": ["The measured optical gap is 4.33 eV, the peak of the lowest exciton band, at 90 K, by optical absorption, on a film, taken here to be of the form with space group Cmcm (Kovalenko et al., Low Temperature Physics, 2023).", "A measured optical gap includes the effect of vibrations, which usually narrow it, by as much as 1 eV in the widest gaps. The exciton's binding lowers it too, and only some calculations include that. It can lie above a calculated one where the gap is indirect or forbidden, or where it is read from a Tauc plot, which depends on the kind of transition that is assumed."], "ground_state": {"method": "r²SCAN+rVV10", "program": "dft", "energy_above_hull_meV_per_atom": 32, "magnetic_order": "none"}, "notes_on_the_results": {"notes": ["Every transition is moved up by 1.43 eV, which makes the least direct gap 3.70 eV, as in HSE06. That is also its band gap.", "The transition across r²SCAN+rVV10's least direct gap, at Γ, is weak: its Kane energy 2|p|²/m is 0.25 eV, as a mean over polarisations (0.00 along a, 0.00 along b and 0.75 along c). The first transition at that point whose mean Kane energy is 1 eV or more lies 2.72 eV higher.", "Some polarisation reaches 1 per μm at 3.77 eV, and at 4.09 eV all of them do, a spread of 0.33 eV. By axis, it is first reached at 3.93 eV along a, 4.09 eV along b and 3.77 eV along c.", "Up to 11 eV, the mean ε₂, smoothed, has a peak of 5.3 at 10.0 eV.", "The remaining notes are on the crystal's structure and ground state.", "Its volume ends 6% smaller than in the measured structure from which it began, which is beyond the usual error.", "The crystal lies 32 meV per atom above another structure of this formula, one built by analogy with a form of CsCu₂BrCl₂, in space group P-1."]}, "run_times": {"this_property": ["HSE06 single point with band energies (12 atoms, 45 k-points, bands at 5 k-points): 33 s on 16 vCPUs (AMD EPYC).", "r²SCAN+rVV10 single point with independent-particle optics, 2 runs (12 atoms, 54 k-points): 24 s (1 k-point for the optics, 22 empty bands) and 3.5 min (55 empty bands) on 4 vCPUs (AMD EPYC).", "Together these used 24 vCPU-minutes."]}}